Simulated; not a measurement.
{"formula": "CaCoTeO6", "space_group": "Cc", "property": "electric field gradients and quadrupole couplings", "method": {"name": "r²SCAN+U (U = 2.3 eV on Co)", "program": "dft", "known_error": "In our tests on 74 crystals, none a known magnet or with a U, 83 quadrupole couplings lay typically 10% from the measured ones, but small ones can be far off, and in four salts with nearly degenerate d orbitals Fe's Mössbauer splittings were mostly 1.6 to 3 times too large."}, "notes": ["The gradients are for atoms at rest. Vzz is the tensor's principal value of largest size. A coupling is the size of eQVzz/h, for the isotope's tabulated quadrupole moment Q (Stone, IAEA, INDC(NDS)-0833, 2021). A site's number counts its element's sites in the structure's order.", "Spin–orbit coupling is left out, which can move the gradients at and beside Te. In our tests it moved some heavy elements' by next to nothing, and Bi's in Bi₂Se₃ by over half.", "The gradients are those of the magnetic state, whose order, uneven filling of the orbitals or slight distortion can give a site a gradient or an asymmetry that the structure's symmetry forbids. Where it makes a site's atoms differ, the largest is given. An NQR line leaves out the hyperfine field of that order, which would split it.", "The remaining notes are on the crystal's structure and ground state.", "The crystal's structure is within 0.1 Å of space group P-31c.", "In our tests on oxides, the gap in r²SCAN with a U missed measured ones by 0.5 eV on average, and was about as often too wide as too narrow.", "r²SCAN+U can choose the wrong magnetic order, or give one to a crystal that really has none.", "With a U, an order of the d orbitals can distort a crystal far more than it really does."], "caution": "Some of these results are doubtful; see the notes after them.", "structure": {"cell": {"a": 4.982, "b": 8.687, "c": 10.159, "beta": 90.33}, "sites": [["Ca", "4a", 0, 0.0019, 0], ["Co", "4a", 0.0031, 0.3351, 0.75], ["Te", "4a", 0.4964, 0.1656, 0.75], ["O", "4a", 0.1223, 0.4924, 0.6456], ["O", "4a", 0.1791, 0.1863, 0.6444], ["O", "4a", 0.187, 0.1859, 0.1463], ["O", "4a", 0.3012, 0.3158, 0.8546], ["O", "4a", 0.3172, 0.3121, 0.3536], ["O", "4a", 0.3703, 0.0018, 0.3558]], "relaxed_in": "r²SCAN+U (U = 2.3 eV on Co)", "starting_structure": "a calculated one from the Alexandria database"}, "values": {"sites": {"Ca": {"Vzz_1e21_V_per_m2": -1.93, "asymmetry": 0.21, "isotope": "43Ca", "quadrupole_coupling_size_MHz": 1.91, "highest_NQR_line_MHz": 0.407}, "Co": {"Vzz_1e21_V_per_m2": -17.1, "asymmetry": 0.07, "Vzz_axis": "towards a neighbouring O", "isotope": "59Co", "quadrupole_coupling_size_MHz": 173, "highest_NQR_line_MHz": 37.2}, "Te": {"Vzz_1e21_V_per_m2": 6.85, "asymmetry": 0.21}, "O1": {"Vzz_1e21_V_per_m2": -9.32, "asymmetry": 0.84, "isotope": "17O", "quadrupole_coupling_size_MHz": 5.77, "highest_NQR_line_MHz": 1.57}, "O2": {"Vzz_1e21_V_per_m2": -11.5, "asymmetry": 0.66, "isotope": "17O", "quadrupole_coupling_size_MHz": 7.14, "highest_NQR_line_MHz": 2.0}, "O3": {"Vzz_1e21_V_per_m2": -11.7, "asymmetry": 0.68, "isotope": "17O", "quadrupole_coupling_size_MHz": 7.26, "highest_NQR_line_MHz": 2.03}, "O4": {"Vzz_1e21_V_per_m2": -9.33, "asymmetry": 0.82, "isotope": "17O", "quadrupole_coupling_size_MHz": 5.77, "highest_NQR_line_MHz": 1.57}, "O5": {"Vzz_1e21_V_per_m2": -11.8, "asymmetry": 0.68, "isotope": "17O", "quadrupole_coupling_size_MHz": 7.3, "highest_NQR_line_MHz": 2.03}, "O6": {"Vzz_1e21_V_per_m2": -11.4, "asymmetry": 0.68, "isotope": "17O", "quadrupole_coupling_size_MHz": 7.08, "highest_NQR_line_MHz": 1.98}}}, "ground_state": {"method": "r²SCAN+U", "program": "dft", "energy_above_hull_meV_per_atom": 7, "magnetic_order": "ferromagnetic", "kind_of_order_is_decided_in_this_method": false}, "notes_on_the_results": {"notes": ["Among the atoms of Co, Vzz lies along 2 different directions.", "By Löwdin's projections, Co's d orbitals hold 7.07 electrons, and dxy + dx²−y² − (dxz + dyz)/2 − dz² is −0.59, with z along the axis of Vzz. These counts move charge from anions to cations, so they compare only between sites with like neighbours, and to about 0.03 electron. A positive imbalance makes Vzz more positive, but uneven p orbitals, which aren't counted, often outweigh it.", "Where the asymmetry is near 1, Vzz's sign and axis say little.", "The remaining notes are on the crystal's structure and ground state.", "The crystal's relaxation began in space group P-31c with 18 atoms in the primitive cell, and didn't keep that symmetry.", "The magnetic order is undecided, since the lowest states are too close to rank with confidence.", "The gap depends on the order: in r²SCAN+U and on the same k-points, another state, with opposed spins and no net moment, has a gap that is 0.07 eV wider.", "The electrons with a U may settle in several states, and this is the lowest that a search found in this cell."]}, "run_times": {"this_property": ["r²SCAN+U single point with electric field gradients (18 atoms, 180 k-points, spin-polarised): 63 s on 16 vCPUs (AMD EPYC).", "r²SCAN+U single point (18 atoms, 180 k-points, spin-polarised): 65 s on 16 vCPUs (AMD EPYC).", "Together these used 34 vCPU-minutes."]}}